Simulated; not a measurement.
{"title": "Cl* + H* → HCl(g), with both atoms from the first of two neighbouring top atoms that aren't dimerised (SiH–Cl and SiH–H) on otherwise H-covered Ge(001)-2×1, with its top layer of Si", "sort": "recombinative desorption", "process": "epitaxy on Ge from the vapour, or its doping, pretreatment or contamination", "equation": "Cl* + H* → HCl(g)", "surface": "H-covered Ge(001)-2×1, with its top layer of Si: rows of dimers, of which one in eight is opened into two units like those of the dihydride. Each dangling bond bears H, except at the reacting site. The site is two neighbouring top atoms that aren't dimerised (Si and Si), of which the first bears Cl and the second H. Each also has an outer H. In this step both atoms leave the first. A later move of H from the second, which would give a monohydride dimer, wasn't sought. In the equation, * marks a group on the surface.", "series": [{"series": "recombinative desorption, as the site changes (reaction: Cl* + H* → HCl(g); crystal: Ge; face: (001)-2×1; cover of the other sites: H; top layers: with its top layer of Si)", "what_changes": "the site", "here": "with both atoms from the first of two neighbouring top atoms that aren't dimerised (SiH–Cl and SiH–H)"}, {"series": "recombinative desorption, as the top layers change (reaction: Cl* + H* → HCl(g); crystal: Ge; face: (001)-2×1; cover of the other sites: H; site: two neighbouring top atoms that aren't dimerised, of which only the first reacts)", "what_changes": "the top layers", "here": "with its top layer of Si, with both atoms from the first of two neighbouring top atoms that aren't dimerised (SiH–Cl and SiH–H)"}, {"series": "recombinative desorption, as the reaction changes (crystal: Ge; face: (001)-2×1; cover of the other sites: H; site: two neighbouring top atoms that aren't dimerised, of which only the first reacts; top layers: with its top layer of Si)", "what_changes": "the reaction", "here": "Cl* + H* → HCl(g), with both atoms from the first of two neighbouring top atoms that aren't dimerised (SiH–Cl and SiH–H)"}], "method": {"slab": "The slab has 7 atomic layers, and was built at the bulk's r²SCAN+rVV10 lattice constants. Its lowest two layers are held, as is the underside's ending of H. The top's reconstruction and cover were chosen, and weren't tested against others. For this record DFT relaxed all but the 64 held atoms of the slab's 162 (Ge₉₆Si₁₆H₄₉Cl), in a periodic cell of 16.00 by 16.00 Å at 90° (2.56 nm²) that is 25 Å high.", "dft": "Plane-wave PAW DFT in our DFT code, with a cutoff of 510 eV (around which the plane waves fade out), the single k-point (0.25, 0.25), Gaussian smearing of 0.02 eV and a dipole correction. Each gas is one molecule in a box, at the same cutoff. Structures were converged on r²SCAN+rVV10's own forces, to 0.03 eV/Å unless a doubt says otherwise, by our optimiser, in which a learned potential only chooses the next point. Each energy is then a single point with a search for lower electronic states, magnetic ones included. The values in HSE06-D3(BJ), rev-vdW-DF2 and RPBE are such single points on r²SCAN+rVV10's structures, and not those methods' own minima or saddles. RPBE has no dispersion term, so can put a state that dispersion binds, as it does a large adsorbed molecule, far too high.", "search": "Paths were searched with the potential PET-MAD (PET-MAD-S 1.6, learned from r²SCAN without spin), with D3(BJ) added. From 1 choice of reacting atoms it relaxed 95 poses with the bonds half made, tried to climb from 1 of them to saddles, and drove the bonds from 10 other starts, and found 11 paths, repeats included. One of the lowest paths was then tried in DFT. Each saddle has a negative curvature in DFT, and was followed down on both sides. A lower path, or another reaction altogether, may exist.", "clusters": "A value “on a cluster” is the slab's in HSE06-D3(BJ), plus the named method's less HSE06-D3(BJ)'s on H11ClGe2Si2, which is cut from each structure around the reacting atoms, with H on its 8 cut bonds. A gas is its own cluster. Those runs are our DFT code's, all-electron and scalar-relativistic, with the functionals in x2c-TZVPPall with added diffuse functions, and with no counterpoise correction. CCSD(T) is on restricted Hartree–Fock orbitals, with a frozen core and frozen natural orbitals, in x2c-TZVPPall, and MP2 adds the step to x2c-QZVPPall with diffuse functions, without extrapolating. Whatever the cluster leaves out, such as most of a molecule's binding by dispersion, stays the hybrid's. As a test of the cut, the change from r²SCAN+rVV10 to HSE06-D3(BJ) in the barrier differs by 0.00 eV between cluster and slab, or 0% of that value.", "zero_point_terms": "They are harmonic, from the vibrations of 6 atoms at and around the reacting bonds, with all the others held. Each is for r²SCAN+rVV10's own states, and needn't suit a method whose value is between others.", "warnings": "The optimiser's points go through the program's interface for dynamics, which can warn of a trajectory's energy whenever the search jumps to an unrelated structure. A real change of electronic state at a given structure shows against its single point, and is then listed as a doubt."}, "known_errors": ["This sort of step missed our check against measurements. Against 6 measured barriers to the desorption of H₂ from Si, Ge and diamond, and of HCl and HBr from Ge, with zero-point terms added and the lowest of our mechanisms for each, r²SCAN+rVV10 was off by 0.33 eV on average (15% of their mean size), and too high in 4. On the same structures the error was 0.34 eV (15%) in HSE06-D3(BJ), 0.43 eV (19%) in rev-vdW-DF2, 0.49 eV (21%) in RPBE. Of 8 differences over 0.3 eV between those cases, r²SCAN+rVV10 had the right sign in 8, and was off by 0.63 eV (39%) on average. Most of the references rest on desorption peaks with an assumed prefactor, and are uncertain by about 15%. The largest misses, on diamond, are each for one mechanism. ", "In 94 random steps of this kind, a second search with two to four times the tries found a path more than 0.1 eV lower, or one with no barrier, in 6, where barriers averaged 1.0 eV. Six slower ones hadn't ended, and neither search can find a mechanism that wasn't among its routes.", "On our structures, mostly of non-metals, VASP's single points repeated 133 of r²SCAN+rVV10's barriers to 0.008 eV on average (1% of their mean size), and 159 reaction energies to 0.012 eV (1%). A finer k-mesh moved such values by under 0.01 eV on average (under 1%), and by 0.17 eV at most.", "Energies are electronic ones, extrapolated to no smearing, with no zero-point, thermal or entropy terms and no spin–orbit coupling. They hold for this slab and coverage, and the slab's size wasn't varied for this case."], "reacting_bonds": {"site_and_mechanism": "both atoms leave one Si atom", "bonds_to_form": ["H145–Cl162"], "bonds_to_break": ["Si11–H145"], "bonds_free_to_break_or_stay": ["Si11–Cl162"]}, "outcome": "One saddle was found on the path.", "values": [{"quantity": "barrier", "definition": "The energy of the saddle less that of the surface before the step.", "eV": {"r²SCAN+rVV10": 2.74, "CCSD(T) on a cluster": 2.88, "HSE06-D3(BJ)": 2.74, "rev-vdW-DF2": 2.45, "RPBE": 2.37, "ωB97M-V on a cluster": 2.9}, "agreement": "The slab's 3 methods with dispersion span 0.29 eV, or 11% of r²SCAN+rVV10's value.", "zero_point_term_to_add_eV": {"r²SCAN+rVV10": -0.11}}, {"quantity": "reverse barrier", "definition": "The energy of the saddle less that of the path's end.", "eV": {"r²SCAN+rVV10": 0.46, "CCSD(T) on a cluster": 0.51, "HSE06-D3(BJ)": 0.52, "rev-vdW-DF2": 0.46, "RPBE": 0.57, "ωB97M-V on a cluster": 0.52}, "agreement": "The slab's 3 methods with dispersion span 0.06 eV, or 13% of r²SCAN+rVV10's value.", "zero_point_term_to_add_eV": {"r²SCAN+rVV10": -0.02}}, {"quantity": "reaction energy", "definition": "The energy of the products apart less that of the surface before the step. It's negative where the step releases energy. The surface after was relaxed from this path's end, and may not be in its lowest form.", "eV": {"r²SCAN+rVV10": 2.54, "CCSD(T) on a cluster": 2.54, "HSE06-D3(BJ)": 2.52, "rev-vdW-DF2": 2.24, "RPBE": 1.9, "ωB97M-V on a cluster": 2.56}, "agreement": "The slab's 3 methods with dispersion agree on the sign, and span 0.30 eV, or 12% of r²SCAN+rVV10's value. RPBE, without dispersion, has the same sign as r²SCAN+rVV10.", "zero_point_term_to_add_eV": {"r²SCAN+rVV10": -0.12}}, {"quantity": "reaction energy before anything leaves", "definition": "The energy of the path's end less that of the surface before the step.", "eV": {"r²SCAN+rVV10": 2.28, "CCSD(T) on a cluster": 2.38, "HSE06-D3(BJ)": 2.22, "rev-vdW-DF2": 2.0, "RPBE": 1.79, "ωB97M-V on a cluster": 2.38}, "agreement": "The slab's 3 methods with dispersion agree on the sign, and span 0.28 eV, or 12% of r²SCAN+rVV10's value. RPBE, without dispersion, has the same sign as r²SCAN+rVV10.", "zero_point_term_to_add_eV": {"r²SCAN+rVV10": -0.09}}, {"quantity": "desorption energy of what leaves", "definition": "The energy of the products apart less that of the path's end. It includes the surface's relaxation afterwards, and no barrier to it was searched for.", "eV": {"r²SCAN+rVV10": 0.27, "CCSD(T) on a cluster": 0.16, "HSE06-D3(BJ)": 0.3, "rev-vdW-DF2": 0.24, "RPBE": 0.11, "ωB97M-V on a cluster": 0.18}, "agreement": "The slab's 3 methods with dispersion agree on the sign, and span 0.06 eV, or 22% of r²SCAN+rVV10's value. RPBE, without dispersion, has the same sign as r²SCAN+rVV10.", "zero_point_term_to_add_eV": {"r²SCAN+rVV10": -0.03}}], "rate_constants": {"about": "log₁₀ of rates in s⁻¹ over one saddle at one site, by harmonic transition-state theory. Each takes its method's energies, and r²SCAN+rVV10's quantum vibrations of the atoms that the zero-point terms cover, with those under 50 cm⁻¹ raised to that. The spread is that of the methods with dispersion. It isn't the whole error, since tunnelling, other paths, anharmonic motion and the other atoms' entropy are left out. None is given where a barrier is too low for the theory, or from a molecule that the method binds by under 3kT. They haven't been checked against measurements, and aren't rates of growth or etching.", "tables": [{"of": "From the surface before the step over the saddle.", "rates": [{"celsius": 300, "log10_per_second": {"r²SCAN+rVV10": -9.6, "CCSD(T) on a cluster": -10.9, "HSE06-D3(BJ)": -9.6, "rev-vdW-DF2": -7.1, "RPBE": -6.4, "ωB97M-V on a cluster": -11.0}, "spread_in_decades": 3.9}, {"celsius": 400, "log10_per_second": {"r²SCAN+rVV10": -6.1, "CCSD(T) on a cluster": -7.2, "HSE06-D3(BJ)": -6.1, "rev-vdW-DF2": -4.0, "RPBE": -3.4, "ωB97M-V on a cluster": -7.3}, "spread_in_decades": 3.3}, {"celsius": 500, "log10_per_second": {"r²SCAN+rVV10": -3.5, "CCSD(T) on a cluster": -4.5, "HSE06-D3(BJ)": -3.5, "rev-vdW-DF2": -1.7, "RPBE": -1.1, "ωB97M-V on a cluster": -4.6}, "spread_in_decades": 2.9}]}, {"of": "Backwards from the path's end over the saddle. The molecule can desorb instead, so this doesn't rank gases by how readily they react.", "rates": [{"celsius": 300, "log10_per_second": {"r²SCAN+rVV10": 8.7, "CCSD(T) on a cluster": null, "HSE06-D3(BJ)": 8.2, "rev-vdW-DF2": 8.8, "RPBE": null, "ωB97M-V on a cluster": 8.2}}, {"celsius": 400, "log10_per_second": {"r²SCAN+rVV10": 9.3, "CCSD(T) on a cluster": null, "HSE06-D3(BJ)": 8.9, "rev-vdW-DF2": 9.3, "RPBE": null, "ωB97M-V on a cluster": null}}, {"celsius": 500, "log10_per_second": {"r²SCAN+rVV10": 9.7, "CCSD(T) on a cluster": null, "HSE06-D3(BJ)": 9.3, "rev-vdW-DF2": 9.8, "RPBE": null, "ωB97M-V on a cluster": null}}]}]}, "states": {"about": "All of these are r²SCAN+rVV10's, unless a key names another method. An atom's number is its place in the cell, and a bonded neighbour is any atom within about 1.3 times the sum of the covalent radii, which at a saddle can be a mere contact. Energies count from the surface before the step, with any arriving gas far away. An imaginary wavenumber is from DFT's curvature along a direction that the optimiser's model gave, so its size is a lower limit. Stiff vibrations are the harmonic ones above 1300 cm⁻¹, of the atoms around the reacting bonds alone. Bader's charges are left out where their basins were doubtful, and on a slab with covalent bonds between like atoms, where their signs can mislead. Löwdin's are on another scale, and are too positive by the electrons that their orbitals miss, as their mean shows. A slab's gap and edges are those of the whole thin slab at its k-points, surface states and underside included, so they aren't the material's own. Those points omit Γ, so they can overstate even the slab's gap, and serve only to compare states. Where a molecule has no bound empty level, its LUMO is a state of its box. The dipole is the whole cell's, and is positive where its positive end is on top.", "in_order": [{"state": "the surface before the step", "is": "a minimum", "energy_eV": 0.0, "lengths_Å": {"H145–Cl162": 2.84, "Si11–H145": 1.49, "Si11–Cl162": 2.07}, "stiff_vibrations_per_cm": [2146, 2188], "bonded_neighbours_Å": {"Si11": "H145 1.49, Cl162 2.07, Ge23 2.41, Ge27 2.41", "H145": "Si11 1.49", "Cl162": "Si11 2.07"}, "loewdin_charges_e": {"Si11": 0.52, "H145": -0.09, "Cl162": -0.24, "mean of all atoms": 0.03}, "gap_eV": {"r²SCAN+rVV10": 1.67, "HSE06-D3(BJ)": 2.08}, "band_edges_from_the_vacuum_eV": {"r²SCAN+rVV10": {"highest_filled": -5.19, "lowest_empty": -3.52}, "HSE06-D3(BJ)": {"highest_filled": -5.39, "lowest_empty": -3.31}}, "dipole_e_Å": 0.08}, {"state": "the path's start", "is": "a minimum", "energy_eV": 0.0, "lengths_Å": {"H145–Cl162": 2.84, "Si11–H145": 1.49, "Si11–Cl162": 2.07}}, {"state": "the saddle", "is": "a saddle", "energy_eV": 2.74, "lengths_Å": {"H145–Cl162": 1.44, "Si11–H145": 1.8, "Si11–Cl162": 2.87}, "angles_deg": {"Si11–H145–Cl162": 124, "Si11–Cl162–H145": 31}, "imaginary_wavenumber_per_cm": 136, "stiff_vibrations_per_cm": [1303, 2171], "bonded_neighbours_Å": {"Si11": "H145 1.80, Ge23 2.41, Ge27 2.41", "H145": "Cl162 1.44, Si11 1.80", "Cl162": "H145 1.44"}, "loewdin_charges_e": {"Si11": 0.18, "H145": 0.17, "Cl162": -0.24, "mean of all atoms": 0.03}, "gap_eV": {"r²SCAN+rVV10": 1.2, "HSE06-D3(BJ)": 1.61}, "dipole_e_Å": -0.05}, {"state": "the path's end", "is": "a minimum", "energy_eV": 2.28, "lengths_Å": {"H145–Cl162": 1.33, "Si11–H145": 2.24, "Si11–Cl162": 3.55}, "stiff_vibrations_per_cm": [1647, 2194], "bonded_neighbours_Å": {"Si11": "H161 1.74, Ge23 2.45, Ge27 2.45", "H145": "Cl162 1.33", "Cl162": "H145 1.33"}, "loewdin_charges_e": {"Si11": 0.09, "H145": 0.2, "Cl162": -0.27, "mean of all atoms": 0.03}, "gap_eV": {"r²SCAN+rVV10": 1.46, "HSE06-D3(BJ)": 1.93}, "dipole_e_Å": -0.3, "other_bonds_since_the_reactants": "Si11–H161 formed"}, {"state": "the surface after the step", "is": "a minimum", "stiff_vibrations_per_cm": [1608], "bonded_neighbours_Å": {"Si11": "H161 1.75, Ge23 2.46, Ge27 2.47"}, "loewdin_charges_e": {"Si11": 0.07, "mean of all atoms": 0.03}, "gap_eV": {"r²SCAN+rVV10": 1.46, "HSE06-D3(BJ)": 1.92}, "band_edges_from_the_vacuum_eV": {"r²SCAN+rVV10": {"highest_filled": -5.05, "lowest_empty": -3.59}, "HSE06-D3(BJ)": {"highest_filled": -5.24, "lowest_empty": -3.32}}, "dipole_e_Å": 0.13, "other_bonds_since_the_reactants": "Si11–H161 formed"}, {"state": "the leaving gas", "is": "a molecule of HCl", "lengths_Å": {"H145–Cl162": 1.28}, "stiff_vibrations_per_cm": [2970], "bonded_neighbours_Å": {"H145": "Cl162 1.28", "Cl162": "H145 1.28"}, "loewdin_charges_e": {"H145": 0.28, "Cl162": -0.19, "mean of all atoms": 0.05}, "homo_lumo_gap_eV": {"r²SCAN+rVV10": 7.77, "HSE06-D3(BJ)": 8.29}}]}, "structures": {"about": "Positions in Å of the reacting groups and the atoms that hold them, with the vacuum along +z. The slab is periodic in its plane, so two bonded atoms may be printed a cell apart. The minima and saddles are r²SCAN+rVV10's.", "the path's start": "Si11 7.71 8.00 15.35; Ge23 8.08 5.98 14.09; Ge27 8.08 10.02 14.09; H145 6.24 8.00 15.62; H161 11.28 8.00 16.58; Cl162 8.58 8.00 17.23", "the saddle": "Si11 7.40 8.00 15.27; Ge23 8.11 6.02 14.09; Ge27 8.11 9.98 14.09; H145 7.33 7.98 17.07; H161 10.88 8.00 16.40; Cl162 8.49 7.97 17.93", "the path's end": "Si11 8.27 8.00 15.59; Ge23 8.11 6.06 14.11; Ge27 8.11 9.94 14.11; H145 8.71 7.99 17.79; H161 10.00 8.00 15.63; Cl162 9.28 7.99 18.99"}, "run_times": ["relaxations with the learned potential PET-MAD and D3(BJ) (162 atoms): 38 s on 8 vCPUs (AMD EPYC).", "search for the step's paths with the learned potential PET-MAD and D3(BJ) (162 atoms): 1,558 s on 16 vCPUs (Intel Xeon).", "r²SCAN+rVV10 relaxation in our DFT code, with the learned potential PET-MAD choosing the steps, 2 runs (160 to 162 atoms): 91 to 123 s each on 16 vCPUs (AMD EPYC).", "r²SCAN+rVV10 single point in our DFT code, with a search for lower electronic states, 6 runs (160 to 162 atoms): 190 to 951 s each on 16 vCPUs (AMD EPYC, Intel Xeon).", "r²SCAN+rVV10 search for saddles and their ends in our DFT code, with the learned potential PET-MAD choosing the steps (162 atoms): 686 s on 16 vCPUs (AMD EPYC).", "r²SCAN+rVV10 relaxation of a molecule in our DFT code, with the learned potential PET-MAD choosing the steps (2 atoms): 20 s on 8 vCPUs (AMD EPYC).", "r²SCAN+rVV10 single point of a molecule in our DFT code, with a search for lower electronic states (2 atoms): 20 s on 8 vCPUs (AMD EPYC).", "rev-vdW-DF2 single point of a molecule in our DFT code, with a search for lower electronic states (2 atoms): 19 s on 8 vCPUs (AMD EPYC).", "RPBE single point of a molecule in our DFT code, with a search for lower electronic states (2 atoms): 11 s on 8 vCPUs (AMD EPYC).", "HSE06-D3(BJ) single point of a molecule in our DFT code, with a search for lower electronic states (2 atoms): 18 s on 8 vCPUs (AMD EPYC).", "rev-vdW-DF2 single point in our DFT code, with a search for lower electronic states (162 atoms): 169 s on 16 vCPUs (AMD EPYC).", "RPBE single point in our DFT code, with a search for lower electronic states (162 atoms): 176 s on 16 vCPUs (AMD EPYC).", "HSE06-D3(BJ) single point in our DFT code, with a search for lower electronic states (162 atoms): 35 s on one H200.", "rev-vdW-DF2 single points on 3 structures in our DFT code, with a search for lower electronic states (162 atoms): 525 s on 16 vCPUs (AMD EPYC).", "RPBE single points on 3 structures in our DFT code, with a search for lower electronic states (162 atoms): 382 s on 16 vCPUs (AMD EPYC).", "HSE06-D3(BJ) single points on 3 structures in our DFT code, with a search for lower electronic states (162 atoms): 101 s on one H200.", "r²SCAN+rVV10 force constants by finite differences in our DFT code, 4 runs (160 to 162 atoms): 453 to 2,126 s each on 16 vCPUs (AMD EPYC, Intel Xeon).", "r²SCAN+rVV10 force constants by finite differences in our DFT code (2 atoms): 25 s on 8 vCPUs (AMD EPYC).", "single points of a molecule or a capped cluster in HSE06-D3(BJ), ωB97M-V, r²SCAN+rVV10, in a triple-zeta basis, in our DFT code, 5 runs (2 to 16 atoms): 6 to 16 s each on 8 vCPUs (AMD EPYC).", "CCSD(T) of a molecule or a capped cluster in a triple-zeta basis, with MP2 in a quadruple-zeta one, in our DFT code, 4 runs (14 to 16 atoms): 47 to 70 s each on 16 vCPUs (AMD EPYC, Intel Xeon).", "CCSD(T) of a molecule or a capped cluster in a triple-zeta basis, with MP2 in a quadruple-zeta one, in our DFT code (2 atoms): 5 s on 8 vCPUs (AMD EPYC)."]}